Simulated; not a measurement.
{"formula": "GdRe4Si2", "space_group": "Pnnm", "property": "electric field gradients and quadrupole couplings", "method": {"name": "r²SCAN", "program": "dft", "known_error": "In our tests on 74 crystals, none a known magnet or with a U, 83 quadrupole couplings lay typically 10% from the measured ones, but small ones can be far off, and in four salts with nearly degenerate d orbitals Fe's Mössbauer splittings were mostly 1.6 to 3 times too large."}, "notes": ["The gradients are for atoms at rest. Vzz is the tensor's principal value of largest size. A coupling is the size of eQVzz/h, for the isotope's tabulated quadrupole moment Q (Stone, IAEA, INDC(NDS)-0833, 2021). A site's number counts its element's sites in the structure's order. The gradients are calculated with harder PAW data than usual, which can change the gradients at elements other than Re by about a tenth.", "Spin–orbit coupling is left out, which can move the gradients at and beside Gd and Re. In our tests it moved some heavy elements' by next to nothing, and Bi's in Bi₂Se₃ by over half.", "The gradient at Gd is less sure than the known error says: in our tests on three metals, Gd's was 0.4 to 1.6 times the measured one.", "The gradients are those of the magnetic state, whose order, uneven filling of the orbitals or slight distortion can give a site a gradient or an asymmetry that the structure's symmetry forbids. Where it makes a site's atoms differ, the largest is given. An NQR line leaves out the hyperfine field of that order, which would split it.", "The remaining notes are on the crystal's structure and ground state.", "r²SCAN can choose the wrong magnetic order in a metal."], "caution": "Some of these results are doubtful; see the notes after them.", "values": {"sites": {"Gd": {"Vzz_1e21_V_per_m2": -4.87, "asymmetry": 0.95, "isotope": "155Gd", "quadrupole_coupling_size_MHz": 150, "highest_NQR_line_MHz": 85.4}, "Re1": {"Vzz_1e21_V_per_m2": -10.8, "asymmetry": 0.82, "Vzz_axis": "at 53° to its shortest bond (to Si)", "isotope": "187Re", "quadrupole_coupling_size_MHz": 505, "highest_NQR_line_MHz": 138}, "Re2": {"Vzz_1e21_V_per_m2": 6.47, "asymmetry": 0.6, "Vzz_axis": "at 15° to its shortest bond (to Si)", "isotope": "187Re", "quadrupole_coupling_size_MHz": 304, "highest_NQR_line_MHz": 85.8}, "Si": {"Vzz_1e21_V_per_m2": 2.2, "asymmetry": 0.54}}}, "structure": {"cell": {"a": 7.13, "b": 7.614, "c": 4.144}, "sites": [["Gd", "2a", 0, 0, 0], ["Re", "4g", 0.1541, 0.3946, 0], ["Re", "4g", 0.4193, 0.1598, 0], ["Si", "4g", 0.2763, 0.6952, 0]], "relaxed_in": "r²SCAN", "starting_structure": "a calculated one from the Materials Project"}, "ground_state": {"method": "r²SCAN", "program": "dft", "energy_above_hull_meV_per_atom": 0, "magnetic_order": "antiferromagnetic", "kind_of_order_is_decided_in_this_method": false}, "notes_on_the_results": {"notes": ["By Löwdin's projections, Re1's d orbitals hold 6.03 electrons, and dxy + dx²−y² − (dxz + dyz)/2 − dz² is +0.13, with z along the axis of Vzz; Re2's d orbitals hold 6.07 electrons, and dxy + dx²−y² − (dxz + dyz)/2 − dz² is −0.13, with z along the axis of Vzz. These counts move charge from anions to cations, so they compare only between sites with like neighbours, and to about 0.03 electron. A positive imbalance makes Vzz more positive, but uneven p orbitals, which aren't counted, often outweigh it.", "At Gd and Si, a coarser mesh of k-points may change the gradient by up to a quarter, or by 0.04 × 10²¹ V/m² where it is small.", "Where the asymmetry is near 1, Vzz's sign and axis say little.", "The remaining notes are on the crystal's structure and ground state.", "The crystal's relaxation began in space group P4_2/mnm with 14 atoms in the primitive cell, and didn't keep that symmetry.", "The magnetic order is undecided, since the lowest states are too close to rank with confidence.", "The pattern of the opposed spins is in doubt, since the order that was lowest in rougher runs seems to lack a change of structure by which the ground state gained."]}, "run_times": {"this_property": ["r²SCAN single point with electric field gradients (28 atoms, 240 k-points, spin-polarised, 800 eV cutoff): 3.4 min on 32 vCPUs (AMD EPYC).", "r²SCAN single point with electric field gradients (28 atoms, 120 k-points, spin-polarised, 800 eV cutoff): 5.5 min on 16 vCPUs (AMD EPYC).", "r²SCAN single point (28 atoms, 192 k-points, spin-polarised): 95 s on 16 vCPUs (AMD EPYC).", "Together these used 3.7 vCPU-hours."]}}